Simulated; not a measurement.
{"formula": "RhIrBr6", "space_group": "C2", "property": "spin–orbit splittings at the band edges", "method": {"name": "r²SCAN with spin–orbit coupling", "program": "dft", "known_error": "In our tests on 11 semiconductors with no atom heavier than tellurium, r²SCAN's split-off energies were typically 5% under the measured ones (in Carrier and Wei, arXiv:cond-mat/0403409), while its gaps are usually too narrow, and its spin splittings have had only one test against measurement (Sakano et al., arXiv:1205.3005)."}, "notes": ["The bands, and so the gap, were made self-consistent with spin–orbit coupling, with no atom moved.", "Coordinates of k are in the reciprocal axes of the conventional cell.", "The remaining notes are on the crystal's structure and ground state.", "In our tests on compounds of Rh, Ir, Pd, Pt or Au with oxygen or a halogen, the gap in r²SCAN+rVV10 was typically 30 to 50% narrower than HSE06's, which may itself be too wide."], "caution": "Some of these results are doubtful; see the notes after them.", "structure": {"cell": {"a": 6.321, "b": 10.953, "c": 6.327, "beta": 108.29}, "sites": [["Rh", "2a", 0, 0, 0], ["Ir", "2a", 0, 0.3332, 0], ["Br", "4c", 0.2235, 0.1667, 0.2342], ["Br", "4c", 0.2471, 0.492, 0.2321], ["Br", "4c", 0.2473, 0.8412, 0.2321]], "relaxed_in": "r²SCAN+rVV10", "starting_structure": "a calculated one from the Open Quantum Materials Database"}, "values": {"r²SCAN_gap_without_the_coupling_eV": 1.34, "r²SCAN_gap_with_the_coupling_eV": 1.25, "valence_top_at": "near k = (0.08, 1, 0.04)", "conduction_bottom_at": "near k = (0.13, 0.99, 0.38)", "valence_spin_splitting_meV": 65, "valence_spin_splitting_coefficient_α_eV_Å": 0.35, "conduction_spin_splitting_meV": 24}, "ground_state": {"method": "r²SCAN+rVV10", "program": "dft", "energy_above_hull_meV_per_atom": 0, "magnetic_order": "none"}, "notes_on_the_results": {"notes": ["r²SCAN's gap with the coupling, 1.25 eV, is well under HSE06's with spin–orbit coupling, 2.24, which can make the spin splittings many times too large.", "Without the coupling, neither edge is a threefold level that lies clear of the other bands, so no split-off energy is given.", "Spins at the valence edge: the band's two branches lie 65 meV apart. The edge lies 0.109 Å⁻¹ from the zone-boundary point k = (0, 1, 0), where time reversal makes them meet, and 15 meV higher than the band there. Near that point they part by 2αk, with a linear coefficient α of 0.35 eV Å roughly along [1 0 0] and next to nothing across it. The spins keep mostly to one axis, along [1 0 2]. Their component along it makes up 100% of their squared length, with each direction of k weighted by its splitting squared. Rashba's pattern makes up 39% of the spins' squared length, with the same weights.", "Spins at the conduction edge: the band's two branches lie 24 meV apart. The edge lies 0.154 Å⁻¹ from the zone-boundary point k = (0, 1, 0.5), where time reversal makes them meet, and 16 meV lower than the band there. The mean of the two branches is lower at the edge too, and without the coupling the edge already lies 0.13 Å⁻¹ from that point. So it has been moved by something besides the splitting, and no linear coefficient describes it. Close to that point the band's branches part by 2αk, with α of 0.09 eV Å roughly along [3 0 −2], under 0.05 along [0 1 0], and next to nothing at right angles to both, which doesn't count as the edge's."]}, "run_times": {"this_property": ["r²SCAN single point, 2 runs (8 atoms): 9 s (45 k-points) and 16 s (192 k-points) on 4 vCPUs (Intel Xeon).", "r²SCAN single point with band energies, 3 runs (8 atoms, 45 k-points): from 10 s (bands at 17 k-points) to 41 s (bands at 118 k-points) on 4 vCPUs (Intel Xeon), summing to 85 s.", "r²SCAN+SOC single point with band energies (8 atoms, 45 k-points, with a search for the band edges over many further k-points): 12 s on 16 vCPUs (AMD EPYC).", "Together these used 11 vCPU-minutes."]}}